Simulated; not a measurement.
{"formula": "Y3Pd2In2", "space_group": "Cmmm", "property": "magnetic ground state among collinear orders", "method": {"name": "r²SCAN", "program": "dft", "known_error": "On metals with no moment on V to Ni or in an f shell in our tests, it told rightly whether a magnet has a net moment or is an antiferromagnet in 4 of 7, gave moments to 7 of 18 that have no magnetic order, and made weak magnets' moments several times too large. Its competing phases and elements may have used any of our builds. Put on one zero, their energies agreed within 0.13 meV per atom in nine of ten, but about one magnetic run in fifty ended in another state."}, "notes": ["The moments are spins alone, and a site's is that within a sphere whose radius is about 0.4 of its atom's shortest bond.", "A label such as Y1 counts that element's sites, in the structure's order."], "caution": "Some of these results are doubtful; see the notes after them.", "structure": {"cell": {"a": 3.998, "b": 22.638, "c": 3.678}, "sites": [["Y", "2a", 0, 0, 0], ["Y", "4i", 0, 0.1701, 0], ["Pd", "4j", 0, 0.2905, 0.5], ["In", "4j", 0, 0.4163, 0.5]], "relaxed_in": "r²SCAN", "starting_structure": "a calculated one from the Alexandria database"}, "values": {"magnetic_order": "ferromagnetic", "kind_of_order_is_decided_in_this_method": false, "net_moment_μB_per_formula_unit": 0.12, "magnetisation_T": 0.008, "site_moments_μB": {"Y1": 0.08}, "spin_polarisation_at_fermi_level_percent": -1, "list_of_orders": [{"order": "parallel spins", "energy_meV_per_magnetic_atom": 0}, {"order": "no moments", "energy_meV_per_magnetic_atom": 2.2}]}, "ground_state": {"method": "r²SCAN", "program": "dft", "energy_above_hull_meV_per_atom": 51}, "notes_on_the_results": {"notes": ["By their coarse meshes of k-points, the list's energies can be several meV off.", "The polarisation is averaged over about 0.1 eV, and is negative since it favours the minority spin.", "The magnetic order is undecided, since the lowest states are too close to rank with confidence. The values are for one of them. DFT often gives a metal weak moments that the real one lacks, so this one's may not be real.", "No state is clearly lower than this one, of those found from six collinear starts. The list's distances and energies, per magnetic atom, are from rougher runs with fewer k-points, on the structure relaxed from parallel spins. With the full k-points, and relaxed only where that promised a gain, the best other state lies 2.4 meV per magnetic atom higher. One rougher run, whose opposed spins are slight within the atomic spheres, ended 0.8 meV per magnetic atom below parallel spins, and isn't counted among the other states. The atoms that count as magnetic here are 1/3 of the Y."]}}